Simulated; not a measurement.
{"formula": "In7SnBi2", "space_group": "P-1", "property": "plasma frequency and Fermi velocity", "method": {"name": "r²SCAN+rVV10", "program": "The DFT code and BoltzTraP2 26.3.1", "known_error": "In our tests on 28 metals, its plasma frequencies missed the measured ones by 13% in the median and were mostly too high, most of all in the magnets Fe and FeSn, at 1.7 and 2.6 times the measured."}, "notes": ["BoltzTraP2 interpolated the bands from 8738 irreducible k-points. The sums over the Fermi surface are at 300 K, without spin–orbit coupling. The plasma frequency is Drude's, unscreened. All electrons are taken to have one mean free path λ, which isn't calculated. Correlations that make electrons heavier are left out."], "caution": "Some of these results are doubtful; see the notes after them.", "structure": {"cell": {"a": 4.418, "b": 6.633, "c": 10.012, "alpha": 94.06, "beta": 76.34, "gamma": 78.18}, "sites": [["In", "1a", 0, 0, 0], ["In", "2i", 0.035, 0.5965, 0.8049], ["In", "2i", 0.4718, 0.1132, 0.2891], ["In", "2i", 0.5014, 0.2967, 0.9097], ["Sn", "1h", 0.5, 0.5, 0.5], ["Bi", "2i", 0.016, 0.1973, 0.6101]], "relaxed_in": "r²SCAN+rVV10", "starting_structure": "a calculated one from the Alexandria database"}, "values": {"plasma_frequency_eV": 6.49, "rms_fermi_velocity_1e5_m_per_s": 9.97, "resistivity_times_mean_free_path_1e-16_ohm_m2": 12.5, "lowest_plasma_frequency_eV": 5.77, "highest_plasma_frequency_eV": 7.06, "resistivity_times_mean_free_path_along_best_axis_1e-16_ohm_m2": 10.7, "resistivity_times_mean_free_path_along_worst_axis_1e-16_ohm_m2": 14.9}, "ground_state": {"method": "r²SCAN+rVV10", "program": "dft", "energy_above_hull_meV_per_atom": 40, "magnetic_order": "none"}, "notes_on_the_results": {"notes": ["The plasma frequency is 7.06 eV at 15° from [101], 6.57 at 20° from [11−1] and 5.77 at 17° from [1−10], with a root mean square of 6.49. On their own k-mesh, these sums have 0.45 states per eV and atom at the Fermi level.", "The resistivity times λ is 10.7 × 10⁻¹⁶ Ω m² at 12° from [101], 12.6 at 22° from [11−1] and 14.9 at 20° from [1−10], with a harmonic mean of 12.5.", "These figures aren't quite converged: between the two densest k-meshes that were used, the lowest, the middle and the highest plasma frequency differ by 0.29, 0.22 and 0.32 eV, and their root mean square by 4%.", "The remaining notes are on the crystal's structure and ground state.", "The crystal's relaxation moved far from the starting structure."]}, "run_times": {"this_property": ["r²SCAN+rVV10 single point with band energies, 14 runs (10 atoms, 180 k-points): from 24 s (bands at 146 k-points) to 68 s (bands at 1,748 k-points) on 16 vCPUs (AMD EPYC), summing to 11 min.", "BoltzTraP2, band interpolation and Boltzmann transport, 4 runs (10 atoms, 10 bands): from 13 s (146 irreducible k-points) to 62 s (2,972 irreducible k-points) on 4 vCPUs (AMD EPYC), summing to 1.8 min.", "BoltzTraP2, band interpolation and Boltzmann transport (10 atoms, 10 bands, 8,738 irreducible k-points): 4.6 min on 32 vCPUs (AMD EPYC).", "Together these used 5.4 vCPU-hours."]}}